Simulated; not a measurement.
{"formula": "Y2PdCuAl4", "space_group": "Amm2", "property": "surface energy and work function", "of": {"face": "(1 0 0)", "termination": "half a plane of YCu, with Al at 1.32 Å beneath it as cut"}, "method": {"name": "r²SCAN on a slab", "program": "dft", "known_error": "In our r²SCAN tests, work functions were 0.2 eV too low on average and up to 0.7 (37 faces of 16 crystals), and five elements' mean surface energies within 21% of measurement; compounds' are untested."}, "notes": ["The surface stress is rough: in our test on one face of a metal, it went from 0.8 to 1.9 N/m with the mesh and the thickness.", "The cut leaves half of one plane on each side, and a face that ends in a whole plane can have very different values.", "The cut breaks 23.0 Y–Al (3.05 to 3.32 Å), 13.8 Cu–Al (2.52 to 2.59 Å), 4.6 Al–Al (2.64 Å), 4.6 Y–Cu (3.09 Å) and 4.6 Y–Y (3.70 Å) bonds per nm², for the two new faces together.", "The slab is bare and stoichiometric. A learned potential (PET-OMat) chose its cut and starting positions, from which r²SCAN relaxed it. A reconstruction may have been missed, and no other thickness was tried."], "structure": {"cell": {"a": 6.823, "b": 4.244, "c": 10.228}, "sites": [["Y", "2a", 0, 0, 0], ["Y", "2b", 0.5, 0, 0.14], ["Pd", "2a", 0, 0, 0.2807], ["Cu", "2b", 0.5, 0, 0.8591], ["Al", "4c", 0.1991, 0, 0.7155], ["Al", "4c", 0.3065, 0, 0.4258]], "relaxed_in": "r²SCAN", "starting_structure": "a calculated one from the Open Quantum Materials Database", "slab": {"atoms": 32, "thickness_A": 13.6, "surface_cell": {"a": 5.54, "b": 8.17, "gamma": 73.8}}}, "values": {"surface_energy_J_per_m2": 1.84, "work_function_eV": 3.12, "tensile_surface_stress_averaged_over_directions_N_per_m": 1.5, "outer_atoms_move_out_from_slab_middle_A": {"Cu": -0.52, "Y": -0.17}}, "ground_state": {"method": "r²SCAN", "program": "dft", "energy_above_hull_meV_per_atom": 7, "magnetic_order": "none"}, "notes_on_the_results": {"notes": ["Another cut of this face gives 1.63 J/m², as the mean of its two sides."]}, "run_times": {"this_property": ["The learned potential PET-OMat, first guess at the structure, which DFT may not use (8 atoms): 9 s on 4 vCPUs (Intel Xeon).", "The learned potential PET-OMat, screening and relaxations of candidate slabs, 3 runs (at most 112 atoms): from 26 s (1 face) to 2.8 min (13 faces) on 16 vCPUs, summing to 4.0 min.", "r²SCAN relaxation in a fixed cell, 6 runs (cell with vacuum): from 18 s (16 atoms, 81 k-points, 5 steps) to 93 s (32 atoms, 36 k-points, 6 steps) on 16 vCPUs, summing to 5.3 min.", "r²SCAN single point, 12 runs: from 8 s (8 atoms, 1,352 k-points) to 1.8 min (48 atoms, 52 k-points, cell with vacuum) on 16 vCPUs, summing to 7.8 min.", "Together these used 4.6 vCPU-hours.", "These runs were for 6 cuts of its faces together."]}}